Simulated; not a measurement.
{"material": "amorphous Hf₆₃Ti₂₀La₁₇ oxide", "nominal_atomic_percent": {"Hf": 21.61, "La": 5.83, "O": 65.69, "Ti": 6.86}, "how_its_cells_were_made": "The learned potential PET-MAD-S 1.6 cooled 6 melts of about 102 atoms (starting temperature 4200 to 4300 K) at 92 to 95 K/ps, with its pressure corrected to DFT's, to 45% of their starting temperature, and then to 300 K in a few ps. VASP, in r²SCAN+rVV10 without spin, then relaxed each glass's atoms and volume at 0 K. Springs kept the hot anions from pairing. So fast a quench leaves more disorder than a real glass has, and the composition may really crystallise or unmix.", "cell": "Number 4 of 6. One cell's values scatter about the glass's.", "atoms_in_the_cell": {"Hf": 22, "La": 6, "O": 67, "Ti": 7}, "structure": {"method": "A learned potential's quench, last relaxed in r²SCAN+rVV10 by our DFT code.", "cubic_cell_side_angstrom": 10.813, "positions_angstrom": {"Hf": [[7.25, 7.72, 6.8], [5.18, 1.98, 4.4], [8.67, 2.4, 7.07], [0.09, 8.77, 5.99], [2.62, 0.23, 6.7], [4.78, 2.92, 7.61], [7.04, 2.89, 10.74], [3.71, 0.45, 9.96], [9.6, 0.9, 9.6], [0.68, 0.86, 1.07], [3.0, 10.33, 2.98], [4.43, 7.52, 3.72], [3.68, 2.4, 1.42], [8.32, 2.49, 3.43], [9.91, 9.28, 2.24], [0.04, 3.7, 1.87], [4.65, 8.2, 9.3], [4.95, 5.54, 1.32], [0.97, 9.0, 9.55], [2.86, 4.56, 4.22], [6.73, 0.09, 8.14], [6.32, 5.44, 8.97]], "La": [[8.14, 6.18, 1.86], [1.29, 6.75, 1.53], [6.66, 10.63, 1.38], [10.18, 5.63, 4.98], [2.57, 6.52, 7.15], [9.97, 4.8, 9.46]], "O": [[5.79, 3.49, 9.33], [7.43, 0.67, 10.01], [0.95, 8.23, 7.67], [3.8, 4.23, 0.44], [4.5, 0.98, 2.76], [0.85, 10.5, 2.78], [8.39, 8.27, 0.58], [0.78, 0.26, 9.97], [4.88, 1.09, 8.51], [2.75, 2.27, 10.14], [6.33, 4.25, 1.59], [2.78, 7.66, 9.61], [10.26, 1.86, 2.91], [6.89, 0.9, 3.89], [8.99, 1.45, 5.15], [9.78, 4.1, 6.73], [7.43, 5.99, 5.31], [3.2, 9.11, 5.97], [3.43, 5.9, 2.67], [6.27, 4.48, 7.1], [10.67, 2.09, 8.01], [4.56, 0.65, 5.82], [2.63, 2.2, 7.3], [9.58, 10.81, 0.92], [0.71, 2.51, 5.22], [1.08, 4.86, 3.22], [9.18, 4.28, 3.2], [1.72, 2.46, 1.92], [9.96, 10.0, 4.42], [8.72, 0.5, 7.75], [5.17, 9.5, 7.68], [4.21, 5.89, 5.08], [5.41, 6.63, 10.47], [8.02, 6.48, 8.37], [1.71, 4.75, 5.88], [0.64, 8.84, 0.78], [9.17, 7.85, 6.16], [7.13, 9.87, 6.07], [6.72, 3.46, 4.42], [7.69, 4.91, 10.44], [10.01, 5.29, 0.99], [10.43, 7.18, 9.69], [1.35, 4.72, 0.15], [4.09, 3.36, 3.18], [0.69, 10.75, 6.27], [4.78, 9.56, 3.8], [4.98, 9.74, 10.55], [2.8, 0.28, 1.05], [7.38, 8.9, 8.57], [5.7, 7.89, 5.4], [10.06, 7.36, 2.83], [5.85, 7.0, 2.5], [3.81, 4.65, 8.44], [1.26, 4.51, 8.37], [10.39, 2.45, 0.21], [1.05, 7.31, 5.18], [5.39, 6.94, 7.87], [6.67, 1.92, 6.98], [2.31, 0.62, 4.54], [7.73, 1.97, 1.63], [2.84, 8.37, 2.71], [7.97, 9.51, 3.07], [9.81, 9.59, 9.24], [4.37, 3.42, 5.63], [8.47, 2.8, 9.13], [5.23, 1.64, 0.35], [2.69, 10.17, 8.61]], "Ti": [[6.02, 4.93, 5.39], [8.83, 8.1, 9.62], [8.1, 10.48, 4.65], [4.96, 9.55, 5.78], [0.39, 0.9, 4.47], [0.95, 3.17, 6.99], [2.54, 4.04, 9.76]]}}, "density": {"method": "The volume that VASP's r²SCAN+rVV10 gave after the learned potential's quench.", "known_error": "It was 4% from the measured density (root mean square) in 45 oxide glasses and dense films.", "g_per_cm3": 8.1}, "thermal_conductivity": {"method": "Calculated by the harmonic theory of Allen and Feldman, in r²SCAN+rVV10 without spin, by our plane-wave PAW DFT code. That relaxed the cell's atoms again at its volume, to 0.003 eV/Å, and found its force constants by perturbation theory, at 500 eV and Γ. They were interpolated to 4×4×4 wavevectors, with the long-ranged forces of the Born charges. A mode's diffusivity sums its couplings to the others by the heat flux, and we gave that sum's delta function a Gaussian's standard deviation of 1.1 meV, which is four spacings of the lower half of the modes. The modes have Bose–Einstein statistics, and the structure is frozen at every temperature. Anharmonicity, the long free paths of sound waves, any electrons' heat and a film's interfaces are left out.", "known_error": "It usually reads low, and it failed its check on films. For about 55 bulk oxide glasses at room temperature, it gave a median 0.8 of the measured value, and 0.65 to 1.1 for eight in ten. About a quarter of those were measured as diffusivities, which we multiplied by our own heat capacities. For 19 oxide and nitride films the median was 0.8 too, but that range was 0.5 to 1.6, and it predicted the changes between one laboratory's films no better than assuming none. In–Zn and In–Ga–Zn oxides read 0.45 to 0.75, and no oxide of Hf or Zr could be checked. Other temperatures are nearly unchecked, and the cold values can be much lower still, as Si₃N₄'s was at 100 K.", "at_300_k_w_per_m_k": 0.827, "along_x_y_and_z_at_300_k_w_per_m_k": [0.824, 0.83, 0.828], "by_temperature_w_per_m_k": {"100 K": 0.392, "150 K": 0.552, "200 K": 0.674, "250 K": 0.763, "300 K": 0.827, "400 K": 0.907, "500 K": 0.951, "600 K": 0.977}}, "dielectric_response": {"method": "Perturbation theory in r²SCAN+rVV10 by our DFT code, on a shifted 2×2×2 mesh, with the ions' part from the harmonic modes at Γ. One soft mode can dominate that part in a cell.", "known_error": "These weren't themselves checked against measurements. In 356 oxide cells both constants were a median 2% above those of a method in VASP, whose static constant erred by about 25% against measured oxides. That one was 1.6 to 1.8 times too high for five of nine films with much La or Zr, and only 0.4 to 0.6 of the four highest measured constants, those of Nb₂O₅, SrTa₂O₆, LaLuO₃ and a bismuth borate.", "electronic_dielectric_constant": 4.66, "static_dielectric_constant": 23.4, "mean_born_charges_e": {"Hf": 4.98, "La": 4.37, "O": -2.52, "Ti": 4.75}}, "run_times": ["r²SCAN+rVV10 relaxation, perturbation theory with a field and Allen–Feldman sums in our DFT code (102 atoms): 859 s on 16 vCPUs (AMD EPYC)."]}